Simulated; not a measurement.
{"formula": "CeRu4P12", "space_group": "Im-3", "property": "the gap and the moments in HISS, a hybrid with two range separations", "method": {"name": "a middle-range hybrid, starting from the crystal as relaxed in r²SCAN", "program": "dft", "run_in": "HISS", "in_general": "HISS has exact exchange only at middle range (Lucero et al., 2012). Spin–orbit coupling and zero-point motion are left out. Allowing for those, in our tests it usually beat HSE06 in main-group semiconductors above 1.5 eV (tetrahedral ones mostly within 0.3), copper and silver halides, and wide-gap ionic crystals, though there it stays too narrow. Narrower gaps were too wide, and transition-metal oxides' by up to 3 eV. The DFT code gives the levels and the moments, and our own scripts find the band edges among them.", "caveats": ["The authors of HISS fitted its three parameters partly to the band gaps of a small set of solids, and this crystal may have been among them."]}, "notes": ["The DFT code calculated the crystal as relaxed in r²SCAN, with no atom moved and in its magnetic order, in HISS, which has exact exchange only at middle range, on PBE: at most 36%, where two electrons are 0.8 Å apart, and none where they meet or are far apart."], "structure": {"cell": {"a": 8.065}, "sites": [["Ce", "2a", 0, 0, 0], ["Ru", "8c", 0.25, 0.25, 0.25], ["P", "24g", 0, 0.1436, 0.3567]], "relaxed_in": "r²SCAN", "starting_structure": "a calculated one from the Materials Project"}, "values": {"band_gap_by_HISS_in_eV": 0.23, "excess_of_the_least_direct_gap_over_the_band_gap_by_HISS_in_eV": 0.05}, "notes_on_the_results": {"notes": ["Band gap (HISS): 0.23 eV, indirect. The least direct gap is 0.29 eV. That is in the zone of the magnetic cell, which is twice as large as the crystal's primitive cell and folds its bands. r²SCAN's own gap is 0.41 eV, and its least direct gap is 0.51 eV.", "Moments in HISS: Ce 0.97 (0.69 before) μB, with a net moment of 0.00 μB per formula unit."]}, "run_times": {"this_calculation": ["HISS single point with band energies, 4 runs (34 atoms, 3×3×3 k-mesh, spin-polarised): from 4.6 min (bands at 4 k-points) to 18 min (bands at 11 k-points) on 32 vCPUs, summing to 44 min.", "PBEsol+U single point, 2 runs (34 atoms, 2×2×2 k-mesh, spin-polarised): 33 to 52 s each on 4 vCPUs (AMD EPYC).", "PBEsol+U search for the lowest filling of the orbitals (34 atoms, 2×2×2 k-mesh, spin-polarised, light settings): 61 s on 4 vCPUs (AMD EPYC).", "Together these used 24 vCPU-hours."]}}